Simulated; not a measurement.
{"property": "XPS core-level shifts at a defect", "host": "α-Al₂O₃", "formula": "Al2O3", "space_group": "R-3c", "defect": "Sb on a site of Al", "symbol": "Sb_Al(-2)", "charge": -2, "series": ["Core-level shifts of Sb in α-Al₂O₃", "Core-level shifts of the host's atoms around a guest on a site of Al in α-Al₂O₃"], "method": "Every value is calculated by DFT, and not measured, in the plane-wave PAW program VASP 6.6.1. The cell has 190 sites, on a lattice from r²SCAN in our DFT code, with one mean-value k-point, a cutoff of 410 eV and the PAW files Al_GW, O and Sb_d_GW. The start is the lowest state of this charge in an earlier search of many sites, shapes and spins, in r²SCAN and HSE06. Its relaxation is in the meta-GGA r²SCAN, as a closed shell. That state's bonds, charges and core levels are used to choose at most three atoms, within 5.5 Å of the defect. On that structure, r²SCAN, the screened hybrid HSE06 and the GGA PBEsol give each one's binding energy as the difference of two total energies (ΔSCF), without and with a whole core hole. Its electron leaves the cell, the valence electrons relax, and the atoms and the other core electrons are held. The hole has no spin, and there is no spin–orbit coupling. Such an energy holds a constant of the PAW file, so only its shift is given, from a reference in the same supercell. Our own code aligns each cell with the perfect one by its far atoms' core levels, and takes out the potential of a charged defect's images, as Kumagai and Oba's point charges (Phys. Rev. B 89, 195205) in the crystal's calculated static permittivity. Bader charges are from critic2, with the smooth valence density summed in the whole density's basins, so they can differ from all-electron ones. The warm-ups start from neutral atoms' density, which in a charged cell draws a harmless warning from VASP's mixer (BRMIX).", "definitions": "A positive shift is to a higher binding energy. It's that between two peaks of one sample, with one Fermi level, in the limit of few defects. A defect that moves the Fermi level also moves all the peaks together, which isn't counted. A charged defect's own potential is counted, with no screening by free carriers or by a nearby defect of the other sign. The initial-state part is from the Kohn–Sham core level in the ground state, and the screening part is the rest, which is negative where the electrons screen the hole better than at the reference. The final state is the one that an SCF with a closed shell reached, and there are no satellites, widths or intensities. Few atoms lie beside a dilute defect, so a shift doesn't show that its peak could be seen. A small v is a vacancy.", "lab_check": "This method missed its lab check, whose mark was a mean miss of 25%. On 36 shifts of a host's atom with one or two known bonds changed, r²SCAN's mean miss was 0.63 eV, or 56% of the measured shifts' mean size (59% in HSE06 and 52% in PBEsol). Of the 34 that were measured at 0.3 eV or more, it gave 33 the right sign and 1 almost no shift, but it gave the smaller shift of Si–H in silicon the wrong sign. All are lines of O, C, Si, Ge or As, so no metal's line was checked, and none was measured at a lone defect in a bulk crystal. They are of the same bond at a surface, at an interface or in a film, where its strain, screening and charge differ. Our shift was too large in 13 of the 14 where our defect was charged (mostly O–H), and too small in 15 of the 22 where it was neutral. On 6 shifts between two forms of a guest, mostly in heavily doped or implanted samples, r²SCAN's mean miss was 2.55 eV (89%), with every sign right. Most of that miss is from two shifts in SiO₂ between forms of opposite charge, which it made about 2.5 times too large.", "known_error": "In our tests in r²SCAN, a cell about twice as large moved 35 shifts at 16 charged defects by a mean 0.02 eV (1.5% of their mean size) and at most 0.08, and 12 shifts at 6 neutral ones by a mean 0.04 eV (6%) and at most 0.15, at a deep defect in silicon. A cutoff of 600 eV with harder PAW files for the light elements moved 20 shifts by a mean 0.01 eV (0.7%). Like atoms' core levels in the perfect cells differ by up to 0.04 eV, and mostly by under 0.01, so a shift of under 0.1 eV means little. Searching 47 defects again, with three times the random moves, found a state that was over 0.1 eV lower at 5 of their 154 stable charges (3%), all in oxides.", "notes": ["In our tests on a few gas molecules, the frozen core of this PAW file for Al put two Al 2p shifts a mean 0.15 eV (12%) off all-electron ΔSCF's in PySCF."], "lines": [{"line": "Sb 3d", "atom": "Sb1", "which": "the defect's own Sb", "neighbours_in_r²SCAN": "3 O at 2.10 Å", "Bader_charge_in_r²SCAN_e": 0.75, "against": "the line of Sb_Al(+2) in the same crystal", "shift_eV": {"r²SCAN": -5.97, "HSE06": -5.95, "PBEsol": -5.61}, "agreement_between_methods": "The three methods agree on the sign. They span 0.36 eV, or 6% of their mean size.", "parts_in_r²SCAN_eV": {"initial_state": -5.79, "screening": -0.18}, "alignment_and_images_included_in_r²SCAN_eV": -1.32, "reference_sites_in_r²SCAN": [{"neighbours": "6 O at 1.93 to 2.00 Å", "Bader_charge_e": 3.05}]}, {"line": "Al 2p", "atom": "Al5", "which": "the Al whose bonds the defect changes most, or one of several such, which is on or near a site of its own, 2.7 Å from the nearest part of the defect", "neighbours_in_r²SCAN": "6 O at 1.88 to 2.21 Å", "Bader_charge_in_r²SCAN_e": 2.46, "against": "the line of Al in the perfect crystal", "note": "With the hole the far atoms feel only part of the charge that they do of a hole in the perfect crystal (71% in r²SCAN, 70% in HSE06 and 68% in PBEsol). So some charge may have fallen towards that hole, or another final state may lie close by, and this shift is less sure.", "shift_eV": {"r²SCAN": -0.96, "HSE06": -0.86, "PBEsol": -0.97}, "agreement_between_methods": "The three methods agree on the sign. They span 0.11 eV, or 12% of their mean size.", "parts_in_r²SCAN_eV": {"initial_state": -0.45, "screening": -0.51}, "alignment_and_images_included_in_r²SCAN_eV": -0.53, "reference_sites_in_r²SCAN": [{"neighbours": "6 O at 1.86 to 1.97 Å", "Bader_charge_e": 2.51}]}, {"line": "O 1s", "atom": "O4", "which": "the O whose bonds the defect changes most, or one of several such, which is on or near a site of its own, 2.1 Å from the nearest part of the defect", "neighbours_in_r²SCAN": "3 Al at 1.81 to 1.91 Å, 1 Sb at 2.10 Å and 1 O at 2.30 Å", "Bader_charge_in_r²SCAN_e": -1.6, "against": "the line of O in the perfect crystal", "shift_eV": {"r²SCAN": -1.44, "HSE06": -1.42, "PBEsol": -1.38}, "agreement_between_methods": "The three methods agree on the sign. They span 0.06 eV, or 4% of their mean size.", "parts_in_r²SCAN_eV": {"initial_state": -0.96, "screening": -0.48}, "alignment_and_images_included_in_r²SCAN_eV": -0.55, "reference_sites_in_r²SCAN": [{"neighbours": "4 Al at 1.86 to 1.97 Å", "Bader_charge_e": -1.67}]}], "structure_in_r²SCAN": {"shape": "One Sb lies 0.76 Å from a 6-fold site of Al, with 3 O at 2.10 Å.", "largest_force_eV_per_Å": 0.03, "nearest_and_most_shifted_atoms": {"columns": "atom, x, y and z (Å from the defect's middle), Bader charge (e), and initial-state shift (eV; Al 2p, O 1s and Sb 3d) from its own site in the perfect crystal, or for one of the defect's own atoms from its reference", "rows": ["Sb1 0.000 0.000 0.000 +0.75 -5.79", "O2 -0.949 1.867 0.120 -1.60 -0.96", "O3 2.092 -0.112 0.120 -1.60 -0.96", "O4 -1.141 -1.757 0.120 -1.60 -0.96", "Al5 0.001 0.000 2.741 +2.46 -0.45", "O6 0.754 1.424 -2.284 -1.65 -1.77", "O7 0.857 -1.365 -2.284 -1.65 -1.77", "O8 -1.610 -0.060 -2.284 -1.65 -1.77", "O9 -1.819 0.100 2.296 -1.70 -0.68", "O10 0.997 1.525 2.296 -1.70 -0.68", "O11 0.823 -1.626 2.296 -1.70 -0.68", "Al12 -0.002 2.717 -1.307 +2.51 -0.71", "Al13 -2.351 -1.361 -1.307 +2.51 -0.71", "Al14 2.355 -1.357 -1.307 +2.51 -0.71", "Al15 -2.487 1.426 0.976 +2.50 -0.58", "Al16 2.479 1.440 0.976 +2.50 -0.58", "Al17 0.001 0.000 -3.241 +2.52 -1.18", "O18 -0.710 4.153 0.077 -1.66 -0.93"]}, "references": {"Sb_Al(+2)": "One Sb lies on a 6-fold site of Al, with 6 O at 1.93 to 2.00 Å."}, "primitive_cell_Å": ["-4.7596 0.0000 0.0000", "2.3798 -4.1219 0.0000", "-2.3798 1.3740 4.3321"], "supercell_matrix": [[-2, -3, -1], [0, 2, -1], [3, 0, -1]], "nearest_image_Å": 12.7}, "run_times": ["r²SCAN relaxation in VASP, with core levels and a triplet's single point, 2 runs (190 atoms): 504 to 643 s each on 16 vCPUs (Intel Xeon).", "r²SCAN relaxation of the perfect cell in VASP, with core levels and Bader charges (190 atoms): 284 s on 16 vCPUs (AMD EPYC).", "r²SCAN single point in VASP, and its Bader charges in critic2, 3 runs (190 atoms): 179 to 232 s each on 16 vCPUs (AMD EPYC, Intel Xeon).", "r²SCAN single points without a core hole and with each, in VASP, from a semilocal warm-up, 4 runs (190 atoms): 291 to 827 s each on 16 vCPUs (AMD EPYC, Intel Xeon).", "HSE06 single point without a core hole, in VASP, from a semilocal warm-up, 3 runs (190 atoms): 979 to 1,684 s each on 16 vCPUs (AMD EPYC).", "HSE06 single point with a core hole, in VASP, from a semilocal warm-up, 6 runs (190 atoms): 1,090 to 1,999 s each on 16 vCPUs (AMD EPYC, Intel Xeon).", "PBEsol single points without a core hole and with each, in VASP, from a semilocal warm-up, 4 runs (190 atoms): 177 to 437 s each on 16 vCPUs (AMD EPYC, Intel Xeon).", "PBEsol single point without a core hole, in VASP, from a semilocal warm-up (190 atoms): 63 s on 16 vCPUs (Intel Xeon)."]}